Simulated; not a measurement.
{"series": "The ions of HfCl₃₋ₙ(OH)ₙ, in the gas", "what_changes": "the number of Cl ligands that OH replaces, n", "about": "These values are gathered from the members' own records, and the series may have further members that aren't given here. A pair of members is compared in the methods that have both. The methods disagree on it if two put it in opposite orders, each by more than any stated margin, and it's otherwise too close to tell if one is within that margin. Signs are counted likewise. A percentage is null where the mean size is within the margin. Agreement between methods doesn't show that they're right.", "quantities": [{"quantity": "the vertical ionisation energy, in eV", "methods_and_checks": ["Single points in PySCF, in a triple-zeta basis with diffuse functions (quadruple zeta for CCSD(T)), on ωB97X-D3(BJ) structures, with a shared spin–orbit shift and, unless the value is vertical, zero-point energy. A member may never have been made. The check that follows covers only the members that are marked as within it. On 24 measured vertical ionisation energies of transition metals' compounds (d⁰ and d¹⁰ halides and oxides, metallocenes and two carbonyls), ωB97M-V is off by a mean of 0.22 eV (2.3%), which passes the limit of 5% that was set beforehand, as do its trends."], "members": [{"member": "HfCl3", "ωB97M-V": 8.03, "PBE0-D3(BJ)": 8.06, "r²SCAN-D4": 8.1, "B2GP-PLYP-D3(BJ)": 8.01, "CCSD(T)": 8.01}, {"member": "HfCl2(OH)", "ωB97M-V": 7.58, "PBE0-D3(BJ)": 7.64, "r²SCAN-D4": 7.69, "B2GP-PLYP-D3(BJ)": 7.58, "CCSD(T)": 7.58}, {"member": "HfCl(OH)2", "ωB97M-V": 7.1, "PBE0-D3(BJ)": 7.18, "r²SCAN-D4": 7.24, "B2GP-PLYP-D3(BJ)": 7.11, "CCSD(T)": 7.11}, {"member": "Hf(OH)3", "ωB97M-V": 6.6, "PBE0-D3(BJ)": 6.7, "r²SCAN-D4": 6.76, "B2GP-PLYP-D3(BJ)": 6.62, "CCSD(T)": 6.62}], "agreement": {"margin": 0.05, "all methods": {"on_each_member's_sign": {"agree": 4, "disagree": 0}, "on_each_pair's_order": {"agree": 6, "disagree": 0}}, "PBE0-D3(BJ) against ωB97M-V": {"on_each_member's_sign": {"agree": 4, "disagree": 0}, "on_each_pair's_order": {"agree": 6, "disagree": 0}, "mean_difference": 0.0675, "mean_absolute_difference_as_percent_of_the_mean_size": 0.9, "mean_absolute_difference_in_changes_between_members_as_percent_of_their_mean_size": 4.8}, "r²SCAN-D4 against ωB97M-V": {"on_each_member's_sign": {"agree": 4, "disagree": 0}, "on_each_pair's_order": {"agree": 6, "disagree": 0}, "mean_difference": 0.12, "mean_absolute_difference_as_percent_of_the_mean_size": 1.6, "mean_absolute_difference_in_changes_between_members_as_percent_of_their_mean_size": 6.3}, "B2GP-PLYP-D3(BJ) against ωB97M-V": {"on_each_member's_sign": {"agree": 4, "disagree": 0}, "on_each_pair's_order": {"agree": 6, "disagree": 0}, "mean_difference": 0.0025, "mean_absolute_difference_as_percent_of_the_mean_size": 0.2, "mean_absolute_difference_in_changes_between_members_as_percent_of_their_mean_size": 2.7}, "CCSD(T) against ωB97M-V": {"on_each_member's_sign": {"agree": 4, "disagree": 0}, "on_each_pair's_order": {"agree": 6, "disagree": 0}, "mean_difference": 0.0025, "mean_absolute_difference_as_percent_of_the_mean_size": 0.2, "mean_absolute_difference_in_changes_between_members_as_percent_of_their_mean_size": 2.7}}}, {"quantity": "the adiabatic ionisation energy, in eV", "methods_and_checks": ["Single points in PySCF, in a triple-zeta basis with diffuse functions (quadruple zeta for CCSD(T)), on ωB97X-D3(BJ) structures, with a shared spin–orbit shift and, unless the value is vertical, zero-point energy. A member may never have been made. Each ion has the lowest form that any start reached. Other isomers weren't searched for, and may lie lower. The check that follows covers only the members that are marked as within it. On 23 measured adiabatic ionisation energies of transition metals' compounds (small oxides, carbonyls, Cp compounds and three monofluorides), ωB97M-V is off by a mean of 0.22 eV (2.9%), which passes the limit of 5% that was set beforehand, as do its trends."], "members": [{"member": "HfCl3", "ωB97M-V": 7.78, "PBE0-D3(BJ)": 7.75, "r²SCAN-D4": 7.78, "B2GP-PLYP-D3(BJ)": 7.75, "CCSD(T)": 7.8}, {"member": "HfCl2(OH)", "ωB97M-V": 7.33, "PBE0-D3(BJ)": 7.33, "r²SCAN-D4": 7.36, "B2GP-PLYP-D3(BJ)": 7.34, "CCSD(T)": 7.37}, {"member": "HfCl(OH)2", "ωB97M-V": 6.86, "PBE0-D3(BJ)": 6.88, "r²SCAN-D4": 6.92, "B2GP-PLYP-D3(BJ)": 6.88, "CCSD(T)": 6.91}, {"member": "Hf(OH)3", "ωB97M-V": 6.38, "PBE0-D3(BJ)": 6.42, "r²SCAN-D4": 6.46, "B2GP-PLYP-D3(BJ)": 6.42, "CCSD(T)": 6.45}], "agreement": {"margin": 0.05, "all methods": {"on_each_member's_sign": {"agree": 4, "disagree": 0}, "on_each_pair's_order": {"agree": 6, "disagree": 0}}, "PBE0-D3(BJ) against ωB97M-V": {"on_each_member's_sign": {"agree": 4, "disagree": 0}, "on_each_pair's_order": {"agree": 6, "disagree": 0}, "mean_difference": 0.0075, "mean_absolute_difference_as_percent_of_the_mean_size": 0.3, "mean_absolute_difference_in_changes_between_members_as_percent_of_their_mean_size": 4.9}, "r²SCAN-D4 against ωB97M-V": {"on_each_member's_sign": {"agree": 4, "disagree": 0}, "on_each_pair's_order": {"agree": 6, "disagree": 0}, "mean_difference": 0.0425, "mean_absolute_difference_as_percent_of_the_mean_size": 0.6, "mean_absolute_difference_in_changes_between_members_as_percent_of_their_mean_size": 5.8}, "B2GP-PLYP-D3(BJ) against ωB97M-V": {"on_each_member's_sign": {"agree": 4, "disagree": 0}, "on_each_pair's_order": {"agree": 6, "disagree": 0}, "mean_difference": 0.01, "mean_absolute_difference_as_percent_of_the_mean_size": 0.4, "mean_absolute_difference_in_changes_between_members_as_percent_of_their_mean_size": 4.7}, "CCSD(T) against ωB97M-V": {"on_each_member's_sign": {"agree": 4, "disagree": 0}, "on_each_pair's_order": {"agree": 6, "disagree": 0}, "mean_difference": 0.045, "mean_absolute_difference_as_percent_of_the_mean_size": 0.6, "mean_absolute_difference_in_changes_between_members_as_percent_of_their_mean_size": 3.4}}}, {"quantity": "the adiabatic electron affinity, in eV", "methods_and_checks": ["Single points in PySCF, in a triple-zeta basis with diffuse functions (quadruple zeta for CCSD(T)), on ωB97X-D3(BJ) structures, with a shared spin–orbit shift and, unless the value is vertical, zero-point energy. A member may never have been made. Each ion has the lowest form that any start reached. Other isomers weren't searched for, and may lie lower. The check that follows covers only the members that are marked as within it. On 36 measured adiabatic electron affinities of transition metals' compounds (mostly oxides and carbonyls, with only two halides), ωB97M-V is off by a mean of 0.20 eV (9.8%), which passes the limit of 12% that was set beforehand, as do its trends."], "members": [{"member": "HfCl3", "ωB97M-V": 1.34, "PBE0-D3(BJ)": 1.2, "r²SCAN-D4": 1.1, "B2GP-PLYP-D3(BJ)": 1.33, "CCSD(T)": 1.45}, {"member": "HfCl2(OH)", "ωB97M-V": 1.05, "PBE0-D3(BJ)": 0.96, "r²SCAN-D4": 0.88, "B2GP-PLYP-D3(BJ)": 1.06, "CCSD(T)": 1.17}, {"member": "HfCl(OH)2", "ωB97M-V": 0.74, "PBE0-D3(BJ)": 0.7, "r²SCAN-D4": 0.62, "B2GP-PLYP-D3(BJ)": 0.77, "CCSD(T)": 0.86}, {"member": "Hf(OH)3", "ωB97M-V": 0.44, "PBE0-D3(BJ)": 0.42, "r²SCAN-D4": 0.34, "B2GP-PLYP-D3(BJ)": 0.46, "CCSD(T)": 0.54}], "agreement": {"margin": 0.05, "all methods": {"on_each_member's_sign": {"agree": 4, "disagree": 0}, "on_each_pair's_order": {"agree": 6, "disagree": 0}}, "PBE0-D3(BJ) against ωB97M-V": {"on_each_member's_sign": {"agree": 4, "disagree": 0}, "on_each_pair's_order": {"agree": 6, "disagree": 0}, "mean_difference": -0.0725, "mean_absolute_difference_as_percent_of_the_mean_size": 8.1, "mean_absolute_difference_in_changes_between_members_as_percent_of_their_mean_size": 13.6}, "r²SCAN-D4 against ωB97M-V": {"on_each_member's_sign": {"agree": 4, "disagree": 0}, "on_each_pair's_order": {"agree": 6, "disagree": 0}, "mean_difference": -0.158, "mean_absolute_difference_as_percent_of_the_mean_size": 17.6, "mean_absolute_difference_in_changes_between_members_as_percent_of_their_mean_size": 15.6}, "B2GP-PLYP-D3(BJ) against ωB97M-V": {"on_each_member's_sign": {"agree": 4, "disagree": 0}, "on_each_pair's_order": {"agree": 6, "disagree": 0}, "mean_difference": 0.0125, "mean_absolute_difference_as_percent_of_the_mean_size": 2.0, "mean_absolute_difference_in_changes_between_members_as_percent_of_their_mean_size": 4.3}, "CCSD(T) against ωB97M-V": {"on_each_member's_sign": {"agree": 4, "disagree": 0}, "on_each_pair's_order": {"agree": 6, "disagree": 0}, "mean_difference": 0.112, "mean_absolute_difference_as_percent_of_the_mean_size": 12.6, "mean_absolute_difference_in_changes_between_members_as_percent_of_their_mean_size": 2.3}}}, {"quantity": "the peak of the total cross section for ionisation by electrons, in Å²", "methods_and_checks": ["The binary-encounter-Bethe (BEB) model, on PySCF's Hartree–Fock orbitals with its threshold moved to DFT's ionisation energy, or on G₀W₀'s levels from ωB97X-D3(BJ). Both have core potentials beyond Ne. On 1 measured peak cross section of a transition metal's compound, BEB on Hartree–Fock's levels is off by 0.30 Å² (2.0%), but that is too few to judge."], "members": [{"member": "HfCl3", "BEB on Hartree–Fock's levels": 13.0, "BEB on G₀W₀'s levels": 14.5}, {"member": "HfCl2(OH)", "BEB on Hartree–Fock's levels": 12.0, "BEB on G₀W₀'s levels": 13.5}, {"member": "HfCl(OH)2", "BEB on Hartree–Fock's levels": 10.9, "BEB on G₀W₀'s levels": 12.4}, {"member": "Hf(OH)3", "BEB on Hartree–Fock's levels": 9.74, "BEB on G₀W₀'s levels": 11.4}], "agreement": {"BEB on G₀W₀'s levels against BEB on Hartree–Fock's levels": {"on_each_member's_sign": {"agree": 4, "disagree": 0}, "on_each_pair's_order": {"agree": 6, "disagree": 0}, "mean_difference": 1.54, "mean_absolute_difference_as_percent_of_the_mean_size": 13.5, "mean_absolute_difference_in_changes_between_members_as_percent_of_their_mean_size": 4.4}}}, {"quantity": "the mean static electronic polarisability, in Å³", "methods_and_checks": ["ωB97M-V without its VV10 term, in PySCF, with all electrons in x2c-TZVPPall and diffuse functions. The polarisability is the electronic part alone, from the dipole in small static fields. The check that follows covers only the members that are marked as within it. On 16 measured polarisabilities (of hydrides, halides, three metallocenes and OsO4), ωB97M-V is off by a mean of 0.31 Å³ (3.6%), which passes the limit of 6% that was set beforehand, as do its trends."], "members": [{"member": "HfCl3", "ωB97M-V": 12.6}, {"member": "HfCl2(OH)", "ωB97M-V": 11.4}, {"member": "HfCl(OH)2", "ωB97M-V": 10.4}, {"member": "Hf(OH)3", "ωB97M-V": 9.58}]}]}